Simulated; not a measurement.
{"formula": "BaY2CoO5", "space_group": "Pnma", "property": "effective masses", "method": {"name": "r²SCAN+U without spin–orbit coupling or phonons, as the bare bands' conductivity masses, averaged over each edge's carriers at 300 K", "program": "The DFT code and BoltzTraP2 26.3.1"}, "notes": ["A carrier's mass is the harmonic mean over directions.", "The distance to the next band is the least at one k-point, among the states within 0.1 eV of the edge.", "The moments are held in their order, which a real crystal may have lost at 300 K. Another order, even of nearly the same energy, can halve or double a heavy mass.", "These masses can depend strongly on the U, and with the same U two codes differed by a quarter in one of our tests. Real carriers in such a crystal may hop as small polarons, which are left out.", "Coordinates of k are in the reciprocal axes of the conventional cell.", "The remaining notes are on the crystal's structure and ground state.", "In our tests on oxides, the gap in r²SCAN with a U missed measured ones by 0.5 eV on average, and was about as often too wide as too narrow.", "r²SCAN+U can choose the wrong magnetic order, or give one to a crystal that really has none."], "caution": "Some of these results are doubtful; see the notes after them.", "values": {"electron_mass_mₑ": 2.6, "electron_masses_by_direction_mₑ": {"along c": 1.4, "along b": 2.3, "along a": 30}, "electron_density_of_states_mass_mₑ": 2.7, "effective_density_of_conduction_states_at_300_K_per_cm3": 1.1e+20, "conduction_bottom_at": "zone-boundary point k = (0.5, 0, 0)", "distance_to_the_next_conduction_band_of_its_spin_eV": 0.23, "hole_mass_mₑ": 6.8, "hole_masses_by_direction_mₑ": {"along b": 2.6, "along c": 27, "along a": 43}, "hole_density_of_states_mass_mₑ": 8.3, "effective_density_of_valence_states_at_300_K_per_cm3": 6e+20, "valence_top_at": "Γ", "distance_to_the_next_valence_band_of_its_spin_eV": 0.0}, "structure": {"cell": {"a": 12.286, "b": 5.719, "c": 7.079}, "sites": [["Ba", "4c", 0.0991, 0.25, 0.0786], ["Y", "4c", 0.2083, 0.25, 0.6205], ["Y", "4c", 0.4256, 0.25, 0.9005], ["Co", "4c", 0.3473, 0.25, 0.3069], ["O", "4c", 0.3981, 0.25, 0.5752], ["O", "8d", 0.0653, 0.5039, 0.6672], ["O", "8d", 0.2249, 0.0017, 0.3605]], "relaxed_in": "r²SCAN+U (U = 2.3 eV on Co)", "starting_structure": "a measured one from the Crystallography Open Database"}, "ground_state": {"method": "r²SCAN+U", "program": "dft", "energy_above_hull_meV_per_atom": 0, "magnetic_order": "antiferromagnetic"}, "notes_on_the_results": {"notes": ["The valence band comes within 0.02 eV of its top at the zone-boundary point k = (0.5, 0, 0) too.", "HSE06 puts the valence top at zone-boundary point k = (0.5, 0.5, 0), so the holes' masses may differ from these."], "on_the_method": {"known_error": "We have no test on magnets or on bands as narrow as its holes', whose masses depend strongly on the functional and the U, and whose real carriers often hop as small polarons."}}, "run_times": {"this_property": ["r²SCAN+U single point with band energies, 7 runs (36 atoms, 80 k-points, spin-polarised): from 90 s (bands at 28 k-points) to 4.9 min (bands at 160 k-points) on 16 vCPUs (AMD EPYC), summing to 26 min.", "BoltzTraP2, band interpolation and Boltzmann transport (36 atoms, 18 bands, 201 irreducible k-points): 7 s on 4 vCPUs (AMD EPYC).", "Together these used 6.9 vCPU-hours."]}}